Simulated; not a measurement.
{"reaction": "GeH3(SiH3) → GeH2 + SiH4", "what": "Reductive elimination of H–SiH3 from (silyl)germane, in the gas", "ligands": {"SiH3": "silyl"}, "about": "Each species is calculated as one uncharged molecule in vacuum, in its lowest form found, whatever its form in a real solid, liquid or vapour. Molecules are chosen to fill series, and some have never been made.", "series": ["Reductive elimination of H–SiH3 from MH3(SiH3), in the gas", "Reductive elimination of H–X from GeH3X, in the gas"], "method": {"program": "The DFT code, in Gaussian basis sets, with all electrons and scalar relativity (X2C).", "structures": "Shapes, conformers and spins were searched with the learned potential OrbMol-v2. The lowest few of each spin were then relaxed in PBE0-D3(BJ), which also gave the harmonic vibrations. That used x2c-TZVPPall on C and H, and the energies' basis on other atoms.", "energies": "Single points on those structures, each with a search for lower electronic states, in x2c-TZVPPall (quadruple zeta from K on) with added diffuse functions, and with no counterpoise correction. Open shells are unrestricted, and so is a singlet where that lowers it. Each species has the spin that is lowest in ωB97M-V, which is the main method. ωB97M(2) is a double hybrid.", "CCSD(T)": "On restricted Hartree–Fock orbitals, in x2c-TZVPPall, plus MP2's change on going to x2c-QZVPPall with added diffuse functions. Hf to Hg instead have cc-pwCVTZ-PP and cc-pwCVQZ-PP, with core potentials. The valence is correlated, with any shells just under it, and the rest is frozen. It isn't extrapolated to a complete basis.", "thermal_terms": "An ideal gas at 1 bar, of rigid rotors with PBE0-D3(BJ)'s unscaled harmonic vibrations. The entropy of modes under about 100 cm⁻¹ is damped by Grimme's formula. Only one conformer counts, so entropies and free energies of floppy molecules are rough. All the methods share these terms, and the spin–orbit shift.", "charges_and_bond_orders": "Intrinsic charges and spin populations come from the DFT code's own form of intrinsic atomic orbitals, and bond orders are Wiberg–Mayer indices in similar orbitals.", "spin_orbit_coupling": "Only degenerate radicals' first-order lowering is counted, from their PBE0 orbitals, or for a free atom from the DFT code's built-in PBE atom."}, "check_against_measurements": "This reaction counts as unchecked, as the check had too few cases like it. On 16 measured enthalpies of reductive elimination (of H2, CH4, SiH4 or a halogen, mostly from groups 13 and 14), ωB97M-V is off by a mean of 11 kJ/mol (3.7%), and passes the marks that were set beforehand.", "check_of_the_search": "Of 139 random reactions that were searched again, with 2.5 times the effort and other random starts, 0 of 263 species and 2 of 32 saddles came out over 4 kJ/mol lower. The largest fall in a barrier was 41 kJ/mol (13%). The reaction enthalpies moved by a mean of 0.1 kJ/mol (0.04%). That leaves out 1 whose repeat hadn't ended.", "products_less_reactants": {"enthalpy_at_298_K_kJ_per_mol": {"ωB97M-V": 154.7, "PBE0-D3(BJ)": 178.3, "r²SCAN-D4": 181.9, "ωB97M(2)": 164.9, "CCSD(T)": 161.7}, "agreement": "The 5 values agree on its sign. They span 27 kJ/mol, or 18% of ωB97M-V's.", "its_parts_kJ_per_mol": {"ωB97M-V electronic energy": 165.1, "spin–orbit shift": 0.0, "PBE0-D3(BJ) zero-point energy": -14.7, "heating to 298 K": 4.3}, "PBE0-D3(BJ)_entropy_at_298_K_J_per_mol_K": 133, "ωB97M-V_Gibbs_energy_at_1_bar_kJ_per_mol": {"298 K": 115, "500 K": 88, "700 K": 63}, "D3(BJ)_dispersion's_part_of_PBE0's_value_kJ_per_mol": 5.8}, "barrier": {"path": "One step, in the reactant's spin, in which a hydrogen moves from the centre to the ligand, which leaves. No other mechanism was searched, and one may be faster.", "search": "It's the lowest found in 16 tries with the learned potential OrbMol-v2, refined in PBE0-D3(BJ). It was followed downhill to both sides in PBE0-D3(BJ) too.", "check_against_measurements": "A check on 9 measured activation energies (of β-hydride elimination from alkyls of B, Al and Ga, and of the decay of SiH4, Si2H6 and GeH4) missed its marks, as only 5 gave a saddle in PBE0. With ωB97M-V added for such saddles, 9 of the same cases give one, and ωB97M-V is off by a mean of 10 kJ/mol (6.3%), and most on Si2H6, whose saddle lies under its products. Its changes between like molecules are 83% off, and too few are clear for a verdict.", "notes": ["In enthalpy the saddle lies below the separate products, so parting those takes more than this barrier."], "from_the_separate_reactants_to_the_saddle_without_tunnelling": {"enthalpy_at_298_K_kJ_per_mol": {"ωB97M-V": 149.5, "PBE0-D3(BJ)": 145.5, "r²SCAN-D4": 141.0, "ωB97M(2)": 156.6, "CCSD(T)": 151.3}, "agreement": "The 5 values agree on its sign. They span 16 kJ/mol, or 10% of ωB97M-V's.", "its_parts_kJ_per_mol": {"ωB97M-V electronic energy": 156.1, "spin–orbit shift": 0.0, "PBE0-D3(BJ) zero-point energy": -5.3, "heating to 298 K": -1.3}, "PBE0-D3(BJ)_entropy_at_298_K_J_per_mol_K": 7, "ωB97M-V_Gibbs_energy_at_1_bar_kJ_per_mol": {"298 K": 147, "500 K": 146, "700 K": 146}, "D3(BJ)_dispersion's_part_of_PBE0's_value_kJ_per_mol": -0.4}, "saddle_in_PBE0-D3(BJ)": {"imaginary_wavenumber_cm⁻¹": 406, "breaking": [{"bond": "Ge–H", "length_Å": 1.719, "order": 0.64}, {"bond": "Ge–Si", "length_Å": 2.422, "order": 0.7}], "forming": [{"bond": "Si–H", "length_Å": 1.779, "order": 0.34}], "moving_hydrogen's_intrinsic_charge_e": -0.01, "centre's_intrinsic_charge_e": -0.02, "atoms_Å": "Ge 0.000 0.000 0.000; H 0.619 -0.648 -1.258; H -0.457 1.402 -0.462; H 1.548 0.731 0.157; Si 1.626 0.042 1.796; H 0.796 0.109 3.027; H 2.249 -1.288 1.609; H 2.697 1.058 1.987"}}, "rates": {"method": "Transition-state theory for this one path, with no tunnelling or recrossing. It's capped where the step or its reverse would outrun the collisions of hard spheres 5 Å across. It's the forward rate alone, in the high-pressure limit, so a small molecule at a reactor's pressure can be far slower, and a surface far faster. The rates aren't checked against measurements, and an error of 10 kJ/mol changes one 8-fold at 300 °C. The methods share their entropies, whose error can be tenfold too, and isn't in the spread.", "200 °C": {"log10_of_the_rate_per_s": {"ωB97M-V": -3.2, "PBE0-D3(BJ)": -2.8, "r²SCAN-D4": -3.2, "ωB97M(2)": -4.0, "CCSD(T)": -3.4}, "spread_across_methods_in_powers_of_ten": 1.1, "in_ωB97M-V": {"set_by": "the saddle", "ΔH_kJ_per_mol": 148, "log10_of_the_prefactor_of_exp(−ΔH/RT)_per_s": 13.2}}, "300 °C": {"log10_of_the_rate_per_s": {"ωB97M-V": -0.2, "PBE0-D3(BJ)": 0.1, "r²SCAN-D4": 0.2, "ωB97M(2)": -0.9, "CCSD(T)": -0.4}, "spread_across_methods_in_powers_of_ten": 1.1, "in_ωB97M-V": {"set_by": "the saddle", "ΔH_kJ_per_mol": 147, "log10_of_the_prefactor_of_exp(−ΔH/RT)_per_s": 13.2}}, "400 °C": {"log10_of_the_rate_per_s": {"ωB97M-V": 1.8, "PBE0-D3(BJ)": 2.1, "r²SCAN-D4": 2.5, "ωB97M(2)": 1.3, "CCSD(T)": 1.7}, "spread_across_methods_in_powers_of_ten": 1.2, "in_ωB97M-V": {"set_by": "the saddle", "ΔH_kJ_per_mol": 147, "log10_of_the_prefactor_of_exp(−ΔH/RT)_per_s": 13.2}}}, "species": [{"species": "GeH3(SiH3)", "name": "(silyl)germane", "formula": "H6GeSi", "spin": "singlet", "starts_relaxed": {"by the learned potential": 16, "by DFT, until clearly higher": 4}, "in_PBE0-D3(BJ)": {"bonds_to_the_centre": [{"ligand": "H", "count": 3, "distances_Å": {"Ge–H": 1.529}, "bond_order": 0.97, "relaxed_force_constant_N_per_m": 266, "ligand's_intrinsic_charge_e": -0.07}, {"ligand": "SiH3", "count": 1, "distances_Å": {"Ge–Si": 2.37}, "bond_order": 1.0, "relaxed_force_constant_N_per_m": 163, "ligand's_intrinsic_charge_e": 0.02}], "angles_degrees": {"H–Ge–H": [108], "H–Ge–Si": [111]}, "centre's_charge_e": {"intrinsic": 0.19, "Bader": 0.84}, "dipole_moment_D": 0.09, "highest_filled_level_eV": -8.28, "orbital_gap_eV": 7.96, "zero_point_energy_kJ_per_mol": 124.5, "entropy_at_298_K_J_per_mol_K": 292, "strongest_harmonic_infrared_bands_[cm⁻¹,km/mol]": [[784, 365], [887, 138], [940, 90], [2146, 204], [2225, 201]], "atoms_Å": "Ge 0.000 0.000 0.000; H 0.777 -1.312 -0.106; H -0.680 0.266 -1.344; H 0.998 1.128 0.261; Si -1.605 -0.117 1.740; H -2.353 1.163 1.831; H -0.931 -0.373 3.039; H -2.566 -1.218 1.473"}}, {"species": "GeH2", "name": "germylene", "formula": "H2Ge", "spin": "singlet", "spins_tried": ["singlet", "triplet"], "starts_relaxed": {"by the learned potential": 18, "by DFT, until clearly higher": 6}, "in_PBE0-D3(BJ)": {"bonds_to_the_centre": [{"ligand": "H", "count": 2, "distances_Å": {"Ge–H": 1.589}, "bond_order": 0.99, "relaxed_force_constant_N_per_m": 214, "ligand's_intrinsic_charge_e": -0.1}], "angles_degrees": {"H–Ge–H": [91]}, "centre's_charge_e": {"intrinsic": 0.2, "Bader": 0.81}, "dipole_moment_D": 0.24, "highest_filled_level_eV": -6.96, "orbital_gap_eV": 3.93, "zero_point_energy_kJ_per_mol": 28.4, "entropy_at_298_K_J_per_mol_K": 220, "strongest_harmonic_infrared_bands_[cm⁻¹,km/mol]": [[932, 56], [1906, 318], [1917, 357]], "atoms_Å": "Ge 0.000 0.000 0.000; H 1.074 0.072 -1.170; H 0.936 -0.985 0.825"}}, {"species": "SiH4", "name": "silane", "formula": "H4Si", "smiles": "[SiH4]", "spin": "singlet"}], "run_times": ["search over shapes, conformers and spins, with the learned potential OrbMol-v2, 3 runs (3 to 8 atoms): 10 to 28 s each on 4 vCPUs (AMD EPYC).", "PBE0-D3(BJ) relaxations and vibrations, in the DFT code, 3 runs (3 to 8 atoms): 10 to 199 s each on 4 vCPUs (AMD EPYC).", "single points in four functionals, with PBE0's charges and bond orders, in the DFT code, 4 runs (3 to 8 atoms): 12 to 53 s each on 4 vCPUs (AMD EPYC).", "CCSD(T) in a triple-zeta basis, and MP2 in a quadruple-zeta one, in the DFT code, 2 runs (8 atoms): 15 to 19 s each on 8 vCPUs (AMD EPYC).", "CCSD(T) in a triple-zeta basis, and MP2 in a quadruple-zeta one, in the DFT code, 2 runs (3 to 5 atoms): 5 s each on 4 vCPUs (AMD EPYC).", "search for the saddle point, with the learned potential OrbMol-v2 (8 atoms): 89 s on 4 vCPUs (AMD EPYC).", "PBE0-D3(BJ) saddle search and vibrations, in the DFT code (8 atoms): 209 s on 4 vCPUs (AMD EPYC)."]}